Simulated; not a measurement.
{"formula": "HfTiCo2Bi2", "space_group": "Pm", "property": "Bader charges", "method": {"name": "r²SCAN, with Bader's analysis of the density", "program": "our DFT code", "known_error": "In our tests on over 100 crystals, our DFT code's and VASP's mean charges of an element differed by 0.01 e in the median, and by about 0.3 e at most, in perchlorates, where our DFT code's match a calculation with all the electrons."}, "notes": ["Sites are numbered by element in the order of the structure's list, and are given only where an element's atoms differ by 0.05 e or more.", "A Bader charge is not an oxidation state: in a salt it's usually smaller, and in an alloy it also counts how the atoms share the space.", "Our own script averages the atoms' charges, and gives any maximum of the density on a bond between two like atoms of a non-metal or metalloid to those atoms.", "The values leave out spin–orbit coupling.", "The remaining notes are on the crystal's structure and ground state.", "r²SCAN puts the magnetic metals Cr, Fe and Co too low in energy beside many of their compounds, so one that has been made can seem unstable, most of all where that element is among its competing phases."], "caution": "The crystal's structure or ground state is in some doubt; see the notes after the results.", "structure": {"cell": {"a": 8.587, "b": 4.296, "c": 12.88, "beta": 109.47}, "sites": [["Hf", "1a", 0, 0, 0], ["Hf", "1a", 0.2508, 0, 0.5005], ["Hf", "1a", 0.5007, 0, 0.0015], ["Hf", "1b", 0.1253, 0.5, 0.7504], ["Ti", "1a", 0.7486, 0, 0.4984], ["Ti", "1b", 0.3765, 0.5, 0.2514], ["Ti", "1b", 0.6236, 0.5, 0.7481], ["Ti", "1b", 0.8743, 0.5, 0.2499], ["Co", "1a", 0.187, 0, 0.8755], ["Co", "1a", 0.4401, 0, 0.3738], ["Co", "1a", 0.6873, 0, 0.8726], ["Co", "1a", 0.9341, 0, 0.3742], ["Co", "1b", 0.0631, 0.5, 0.1291], ["Co", "1b", 0.317, 0.5, 0.6257], ["Co", "1b", 0.566, 0.5, 0.1292], ["Co", "1b", 0.8082, 0.5, 0.6224], ["Bi", "1a", 0.1255, 0, 0.2514], ["Bi", "1a", 0.3794, 0, 0.7504], ["Bi", "1a", 0.6266, 0, 0.2524], ["Bi", "1a", 0.8686, 0, 0.7461], ["Bi", "1b", 0.252, 0.5, 0.0043], ["Bi", "1b", 0.5033, 0.5, 0.4983], ["Bi", "1b", 0.7501, 0.5, -0.0002], ["Bi", "1b", 0.9945, 0.5, 0.4977]], "relaxed_in": "r²SCAN", "starting_structure": "a calculated one from the Open Quantum Materials Database"}, "values": {"mean_charges_e": {"Hf": 1.5, "Ti": 1.32, "Co": -0.94, "Bi": -0.47}, "charges_of_unlike_sites_e": {"Co1": -1.01, "Co2": -0.91, "Co3": -0.93, "Co4": -0.9, "Co5": -0.93, "Co6": -0.98, "Co7": -0.94, "Co8": -0.9, "Bi1": -0.46, "Bi2": -0.48, "Bi3": -0.43, "Bi4": -0.47, "Bi5": -0.51, "Bi6": -0.45, "Bi7": -0.5, "Bi8": -0.48}, "mean_basin_volumes_Å3": {"Hf": 15.1, "Ti": 11.8, "Co": 16.2, "Bi": 26.4}}, "ground_state": {"method": "r²SCAN", "program": "our DFT code", "energy_above_hull_meV_per_atom": 8, "magnetic_order": "none"}, "notes_on_the_results": {"notes": ["The remaining notes are on the crystal's structure and ground state.", "Spin–orbit coupling narrows the gap in r²SCAN little, if at all. In our tests on such compounds of Pb, Bi or Po, that gap was typically 20 to 30% narrower than HSE06's, which may itself be too wide."]}, "run_times": {"this_property": ["Our DFT code, r²SCAN single point with Bader charges (24 atoms, 100 k-points): 1.7 min on 16 vCPUs (AMD EPYC)."]}}